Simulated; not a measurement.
{"formula": "MnCo4Al5", "space_group": "P4/mmm", "property": "vacancy", "of": {"defect": "Co vacancy", "charge": 0}, "method": {"name": "r²SCAN supercell, relaxed in a fixed cell", "program": "dft", "known_error": "In 25 pure metals the vacancy's energy was 0.3 eV from the measured one on average and up to 1.1 eV off; no alloy or metallic compound was checked, and of magnetic compounds only two oxides, whose O vacancies were 0.3 and 0.9 eV too high."}, "notes": ["An element's sites are numbered in the order in which the structure lists them.", "The remaining notes are on the crystal's structure and ground state.", "r²SCAN puts the magnetic metals Cr, Fe and Co too low in energy beside many of their compounds, so one that has been made can seem unstable, most of all where that element is among its competing phases.", "r²SCAN can give a metal moments that are too large, or that the real one lacks, and can choose the wrong order."], "structure": {"cell": {"a": 2.855, "c": 14.416}, "sites": [["Mn", "1a", 0, 0, 0], ["Co", "2g", 0, 0, 0.2081], ["Co", "2g", 0, 0, 0.403], ["Al", "1d", 0.5, 0.5, 0.5], ["Al", "2h", 0.5, 0.5, 0.1136], ["Al", "2h", 0.5, 0.5, 0.306]], "relaxed_in": "r²SCAN", "starting_structure": "a calculated one from the Alexandria database"}, "values": {"formation_energy_with_its_atom_put_in_its_element_eV": null, "element_as": null, "change_of_net_moment_muB": null}, "ground_state": {"method": "r²SCAN", "program": "dft", "energy_above_hull_meV_per_atom": 10, "magnetic_order": "antiferromagnetic"}, "notes_on_the_results": {"notes": ["Its energy isn't settled. It changes the moments of atoms over 5.0 Å away by up to 0.5 μB, so the supercell has left the crystal's magnetic state. In a supercell of 160 atoms that repeats every 8.1 Å, the calculation gave 1.23 eV for the vacancy on Co1, against ferromagnetic fcc Co (space group Fm-3m, lower in r²SCAN than its usual form). The cell's net moment changed by 1.11 μB. A lone vacancy's energy in this crystal may be very different, so nothing here counts as a value. A learned potential (PET-OMat) gave DFT its first guess."]}, "run_times": {"this_property": ["Choice of a supercell: 1 s on 16 vCPUs (Intel Xeon).", "The learned potential PET-OMat, relaxations of a supercell with a vacancy (159 atoms, 2 defect positions): 79 s on 16 vCPUs (AMD EPYC).", "r²SCAN relaxation in a fixed cell, 3 runs (16 k-points, spin-polarised, 4 steps): from 4.6 min to 5.9 min (both of those: 159 atoms) on 16 vCPUs (Intel Xeon), summing to 16 min.", "r²SCAN single point, 5 runs (spin-polarised): from 37 s (20 atoms, 576 k-points) to 18 min (159 atoms, 72 k-points) on 16 vCPUs (Intel Xeon), summing to 41 min.", "r²SCAN single point (20 atoms, 128 k-points, spin-polarised): 32 s on 4 vCPUs (Intel Xeon).", "Together these used 16 vCPU-hours.", "Its runs, timed or not, include those on the perfect crystal, but not any shared ones behind its element's energy."]}}